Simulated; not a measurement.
{"material": "Ni(001) on Al₂O₃(100) (β-gallia structure)", "family": "metal films on oxides and halides", "design": {"metal": "Ni(001)", "substrate": "theta-Al2O3(100)"}, "interface": "Ni(001) on Al₂O₃(100) (β-gallia structure)", "metal_structure": "fcc", "model": "A clean film on a clean face, at 0 K. It is strained to a common cell with at least six of its atoms to a layer, and never to a smaller one or a multiple of that, even where the two lattices match, so it usually meets the face at many different sites. The work of adhesion is the work to part them, or twice the metal's surface energy if that is less. The contact angle follows from it by the Young–Dupré equation.", "method": "r²SCAN+rVV10 with PAW at 450 eV, in the DFT code. The learned potential PET-MAD searched for the face's reconstruction and the film's placing, and DFT relaxed the lowest that it found, with the ceramic's lower half held and the film's outer layers rigid. There is no dipole correction. Each material's crystal and surface energy, and an insulator's band edges, were calculated once beforehand, and aren't among this design's timed runs.", "check_against_measurements": {"summary": "The work of adhesion was compared with published wetting, mostly read at second hand (Harding 1970, Ogino 1973, Li 1992, Gladkikh 2015, and others). Nearly all is of liquid drops, whose works were divided by 0.78, the median ratio of the liquids' measured tensions to the calculated surface energies. On 46 pairs, changes were 0.73 J/m² off, against 0.84 for predicting none, but changes of substrate alone were no better than predicting none, and Fe, Co and Ni on silica came out about 1 J/m² too low. So the least change is supported only for a change of metal. A single contact angle, fitted to all pairs, does better, at 0.60. Pairs that reacted in the laboratory were left out, though some are allowed here, such as Ti on MgO. The angle was not scored, and the height and the barrier are unchecked. Three pairs that were found later, on Y₂O₃ and BaTiO₃, were missed by 0.4 to 0.6 J/m², and leave those figures nearly as they are. Only 16 of the listed crystals were compared, so the rest are unchecked, as are films of Sb, Bi and compounds.", "properties": {"work of adhesion": {"bar": "missed, with an error in a change of 0.73 J/m² where at most 0.45 was allowed, and 73% of signs right where 80% were needed", "least_change_taken_as_resolved": "0.8 J/m²"}}, "failed": {"a work of adhesion's change between two substrates": "an error in a change of 0.68 J/m², against a bar of 0.45 and 0.60 for predicting no change"}}, "warnings": ["The pair was screened for reactions by a potential with no spin, which can miss this metal's."], "work_of_adhesion_J_per_m2": 0.91, "work_to_part_J_per_m2": 0.91, "work_to_part_before_sides_relax_J_per_m2": 1.32, "work_to_part_by_PET_MAD_J_per_m2": 0.47, "given_back_as_sides_relax_J_per_m2": {"film": 0.2, "ceramic": 0.21}, "contact_angle_degrees": 134, "metal_surface_energy_J_per_m2": 2.91, "ceramic_surface_energy_mean_of_both_faces_J_per_m2": 1.01, "first_layer_above_highest_ceramic_atom_angstrom": 2.16, "first_layer_to_nearest_ceramic_atom": {"Ni–O": {"least_angstrom": 2.11, "mean_angstrom": 2.44, "film_atoms": 13, "film_atoms_near_the_least": 8, "near_means_within_angstrom": 0.35}, "Ni–Al": {"least_angstrom": 2.52, "mean_angstrom": 2.79, "film_atoms": 13, "film_atoms_near_the_least": 8, "near_means_within_angstrom": 0.35}}, "in_the_top_angstrom_of_a_cell_of_the_bare_face": "2 O and 2 Al", "area_angstrom2": 81.5, "film_principal_strains": [0.0617, -0.0172], "angle_as_laid_between_film_shortest_in_plane_bond_and_face_shortest_repeat_degrees": 30.1, "k_mesh": [5, 2, 1], "electron_barrier_with_HSE06_edges_eV": 2.44, "ceramic_HSE06_gap_on_its_mesh_eV": 6.62, "barrier_range_over_the_middle_atoms_eV": 0.28, "barrier_definition": "The bulk's HSE06 conduction edge, lined up on the electrostatic potential at the slab's middle atoms, less the slab's r²SCAN+rVV10 Fermi level. The range is the span of those atoms' line-ups. That span is between single sites of a thin, relaxed slab, and isn't the mean's error. In 173 test designs the innermost atoms alone moved the mean by at most about 0.25 eV.", "bulk_HSE06_and_r2SCAN_edges_seconds_on_16_CPUs": 48, "crystals": ["Al₂O₃ is indexed in C2/m, with a = 11.780 Å, b = 2.905 Å, c = 5.611 Å, β = 104.1°, as DFT relaxed it. It started from the Crystallography Open Database's entry 1200005, which PET-MAD relaxed first."], "structure_relaxed_by_PET_MAD": {"cell_angstrom": [[0.0, 5.611, 0.0], [-14.524, 0.0, 0.0], [0.0, 0.0, 27.823]], "elements": ["O", "O", "O", "O", "O", "O", "O", "O", "O", "O", "Al", "Al", "Al", "Al", "Al", "Al", "Al", "Al", "Al", "Al", "O", "O", "O", "O", "O", "O", "O", "O", "O", "O", "Al", "Al", "Al", "Al", "Al", "Al", "Al", "Al", "Al", "Al", "O", "O", "O", "O", "O", "O", "O", "O", "O", "O", "O", "O", "O", "O", "O", "O", "O", "O", "O", "O", "Al", "Al", "Al", "Al", "Al", "Al", "Al", "Al", "Al", "Al", "O", "O", "O", "O", "O", "O", "O", "O", "O", "O", "Al", "Al", "Al", "Al", "Al", "Al", "Al", "Al", "Al", "Al", "O", "O", "O", "O", "O", "O", "O", "O", "O", "O", "Ni", "Ni", "Ni", "Ni", "Ni", "Ni", "Ni", "Ni", "Ni", "Ni", "Ni", "Ni", "Ni", "Ni", "Ni", "Ni", "Ni", "Ni", "Ni", "Ni", "Ni", "Ni", "Ni", "Ni", "Ni", "Ni", "Ni", "Ni", "Ni", "Ni", "Ni", "Ni", "Ni", "Ni", "Ni", "Ni", "Ni", "Ni", "Ni", "Ni", "Ni", "Ni", "Ni", "Ni", "Ni", "Ni", "Ni", "Ni", "Ni", "Ni", "Ni", "Ni"], "positions_angstrom": [[-11.619, 2.686, 5.5], [-8.714, 2.686, 5.5], [-5.81, 2.686, 5.5], [-2.905, 2.686, 5.5], [0.0, 2.686, 5.5], [-11.619, 0.238, 5.529], [-8.714, 0.238, 5.529], [-5.81, 0.238, 5.529], [-2.905, 0.238, 5.529], [0.0, 0.238, 5.529], [-10.167, 1.467, 5.748], [-7.262, 1.467, 5.748], [-4.357, 1.467, 5.748], [-1.452, 1.467, 5.748], [-13.072, 1.467, 5.748], [-11.62, 4.261, 6.349], [-8.715, 4.261, 6.349], [-5.81, 4.261, 6.349], [-2.905, 4.261, 6.349], [-0.0, 4.261, 6.349], [-10.167, 4.24, 7.364], [-7.262, 4.24, 7.364], [-4.357, 4.24, 7.364], [-1.453, 4.24, 7.364], [-13.072, 4.24, 7.364], [-10.167, 1.496, 7.562], [-7.262, 1.496, 7.562], [-4.357, 1.496, 7.562], [-1.453, 1.496, 7.562], [-13.072, 1.496, 7.562], [-11.62, 1.459, 8.522], [-8.715, 1.459, 8.522], [-5.81, 1.459, 8.522], [-2.905, 1.459, 8.522], [-0.0, 1.459, 8.522], [-10.167, 4.338, 9.262], [-7.262, 4.338, 9.262], [-4.357, 4.338, 9.262], [-1.452, 4.338, 9.262], [-13.072, 4.338, 9.262], [-11.619, 5.516, 9.298], [-8.714, 5.516, 9.298], [-5.81, 5.516, 9.298], [-2.905, 5.516, 9.298], [0.0, 5.516, 9.298], [-11.619, 2.982, 9.436], [-8.714, 2.982, 9.436], [-5.81, 2.982, 9.436], [-2.905, 2.982, 9.436], [0.0, 2.982, 9.436], [-10.167, 4.161, 11.216], [-7.259, 4.167, 11.218], [-4.368, 4.165, 11.208], [-1.45, 4.164, 11.215], [-13.062, 4.162, 11.211], [-10.167, 1.634, 11.349], [-7.259, 1.639, 11.34], [-4.366, 1.638, 11.333], [-1.452, 1.639, 11.343], [-13.062, 1.632, 11.33], [-11.62, 2.813, 11.35], [-8.713, 2.814, 11.352], [-5.808, 2.82, 11.351], [-2.907, 2.814, 11.349], [0.005, 2.813, 11.349], [-10.17, 0.074, 12.14], [-7.251, 0.085, 12.138], [-4.367, 0.081, 12.127], [-1.447, 0.082, 12.14], [-13.058, 0.079, 12.132], [-11.617, 0.035, 13.157], [-8.71, 0.044, 13.127], [-5.806, 0.06, 13.158], [-2.92, 0.041, 13.114], [0.02, 0.056, 13.125], [-11.622, 2.902, 13.254], [-8.711, 2.912, 13.25], [-5.807, 2.924, 13.258], [-2.921, 2.918, 13.236], [0.017, 2.919, 13.237], [-10.166, 2.843, 14.218], [-7.261, 2.918, 14.227], [-4.354, 2.879, 14.23], [-1.452, 2.894, 14.19], [-13.073, 2.894, 14.229], [-11.612, 0.052, 15.037], [-8.713, 0.069, 14.973], [-5.807, 0.096, 15.038], [-2.874, 0.076, 14.969], [-0.029, 0.085, 14.989], [-10.126, 1.289, 15.091], [-7.24, 1.388, 15.117], [-4.303, 1.331, 15.121], [-1.441, 1.336, 15.012], [-13.032, 1.36, 15.134], [-10.18, 4.355, 15.149], [-7.298, 4.458, 15.135], [-4.384, 4.399, 15.16], [-1.469, 4.432, 15.065], [-13.118, 4.428, 15.15], [-3.719, 7.128, 17.144], [-2.476, 5.032, 17.38], [-1.388, 8.457, 17.333], [-7.023, 7.902, 17.174], [-5.861, 5.861, 17.49], [-4.678, 9.438, 17.147], [-9.322, 6.749, 17.205], [-7.97, 10.216, 17.175], [-12.673, 7.506, 17.137], [-11.462, 5.486, 17.484], [-10.252, 9.084, 17.147], [-14.831, 6.294, 17.427], [-13.605, 9.826, 17.154], [-3.116, 8.878, 18.9], [-2.014, 6.768, 18.926], [-0.794, 4.554, 18.931], [-6.428, 9.7, 18.907], [-5.291, 7.651, 18.896], [-4.157, 5.452, 18.962], [-8.662, 8.48, 18.866], [-7.611, 6.314, 18.921], [-12.02, 9.297, 18.886], [-10.896, 7.251, 18.899], [-9.704, 5.03, 18.919], [-14.197, 8.071, 18.911], [-13.147, 5.879, 18.976], [-3.63, 7.178, 20.59], [-2.513, 5.019, 20.59], [-1.396, 8.472, 20.59], [-6.982, 8.041, 20.59], [-5.865, 5.883, 20.59], [-4.748, 9.336, 20.59], [-9.216, 6.746, 20.59], [-8.099, 10.199, 20.59], [-12.568, 7.609, 20.59], [-11.451, 5.451, 20.59], [-10.334, 8.904, 20.59], [-14.803, 6.314, 20.59], [-13.685, 9.767, 20.59], [-3.072, 8.904, 22.323], [-1.954, 6.746, 22.323], [-0.837, 4.588, 22.323], [-6.423, 9.768, 22.323], [-5.306, 7.609, 22.323], [-4.189, 5.451, 22.323], [-8.658, 8.473, 22.323], [-7.541, 6.314, 22.323], [-12.01, 9.336, 22.323], [-10.892, 7.178, 22.323], [-9.775, 5.019, 22.323], [-14.244, 8.041, 22.323], [-13.127, 5.883, 22.323]]}, "structure_relaxed_by_DFT": {"cell_angstrom": [[0.0, 5.611, 0.0], [-14.524, 0.0, 0.0], [0.0, 0.0, 27.823]], "elements": ["O", "O", "O", "O", "O", "O", "O", "O", "O", "O", "Al", "Al", "Al", "Al", "Al", "Al", "Al", "Al", "Al", "Al", "O", "O", "O", "O", "O", "O", "O", "O", "O", "O", "Al", "Al", "Al", "Al", "Al", "Al", "Al", "Al", "Al", "Al", "O", "O", "O", "O", "O", "O", "O", "O", "O", "O", "O", "O", "O", "O", "O", "O", "O", "O", "O", "O", "Al", "Al", "Al", "Al", "Al", "Al", "Al", "Al", "Al", "Al", "O", "O", "O", "O", "O", "O", "O", "O", "O", "O", "Al", "Al", "Al", "Al", "Al", "Al", "Al", "Al", "Al", "Al", "O", "O", "O", "O", "O", "O", "O", "O", "O", "O", "Ni", "Ni", "Ni", "Ni", "Ni", "Ni", "Ni", "Ni", "Ni", "Ni", "Ni", "Ni", "Ni", "Ni", "Ni", "Ni", "Ni", "Ni", "Ni", "Ni", "Ni", "Ni", "Ni", "Ni", "Ni", "Ni", "Ni", "Ni", "Ni", "Ni", "Ni", "Ni", "Ni", "Ni", "Ni", "Ni", "Ni", "Ni", "Ni", "Ni", "Ni", "Ni", "Ni", "Ni", "Ni", "Ni", "Ni", "Ni", "Ni", "Ni", "Ni", "Ni"], "positions_angstrom": [[-11.619, 2.686, 5.5], [-8.714, 2.686, 5.5], [-5.81, 2.686, 5.5], [-2.905, 2.686, 5.5], [0.0, 2.686, 5.5], [-11.619, 0.238, 5.529], [-8.714, 0.238, 5.529], [-5.81, 0.238, 5.529], [-2.905, 0.238, 5.529], [0.0, 0.238, 5.529], [-10.167, 1.467, 5.748], [-7.262, 1.467, 5.748], [-4.357, 1.467, 5.748], [-1.452, 1.467, 5.748], [-13.072, 1.467, 5.748], [-11.62, 4.261, 6.349], [-8.715, 4.261, 6.349], [-5.81, 4.261, 6.349], [-2.905, 4.261, 6.349], [-0.0, 4.261, 6.349], [-10.167, 4.24, 7.364], [-7.262, 4.24, 7.364], [-4.357, 4.24, 7.364], [-1.453, 4.24, 7.364], [-13.072, 4.24, 7.364], [-10.167, 1.496, 7.562], [-7.262, 1.496, 7.562], [-4.357, 1.496, 7.562], [-1.453, 1.496, 7.562], [-13.072, 1.496, 7.562], [-11.62, 1.459, 8.522], [-8.715, 1.459, 8.522], [-5.81, 1.459, 8.522], [-2.905, 1.459, 8.522], [-0.0, 1.459, 8.522], [-10.167, 4.338, 9.262], [-7.262, 4.338, 9.262], [-4.357, 4.338, 9.262], [-1.452, 4.338, 9.262], [-13.072, 4.338, 9.262], [-11.619, 5.516, 9.298], [-8.714, 5.516, 9.298], [-5.81, 5.516, 9.298], [-2.905, 5.516, 9.298], [0.0, 5.516, 9.298], [-11.619, 2.982, 9.436], [-8.714, 2.982, 9.436], [-5.81, 2.982, 9.436], [-2.905, 2.982, 9.436], [0.0, 2.982, 9.436], [-10.167, 4.16, 11.2], [-7.259, 4.167, 11.202], [-4.367, 4.165, 11.194], [-1.45, 4.162, 11.197], [-13.062, 4.162, 11.196], [-10.167, 1.629, 11.323], [-7.259, 1.636, 11.316], [-4.365, 1.632, 11.311], [-1.452, 1.633, 11.316], [-13.062, 1.627, 11.308], [-11.62, 2.808, 11.36], [-8.714, 2.809, 11.36], [-5.808, 2.814, 11.36], [-2.907, 2.808, 11.358], [0.005, 2.806, 11.358], [-10.172, 0.076, 12.133], [-7.251, 0.087, 12.131], [-4.37, 0.082, 12.126], [-1.449, 0.082, 12.13], [-13.057, 0.08, 12.129], [-11.615, 0.037, 13.138], [-8.71, 0.048, 13.103], [-5.81, 0.065, 13.14], [-2.918, 0.042, 13.092], [0.016, 0.056, 13.1], [-11.62, 2.9, 13.234], [-8.712, 2.912, 13.227], [-5.806, 2.925, 13.234], [-2.918, 2.914, 13.215], [0.016, 2.916, 13.217], [-10.164, 2.847, 14.207], [-7.26, 2.925, 14.211], [-4.353, 2.883, 14.216], [-1.452, 2.892, 14.182], [-13.072, 2.896, 14.219], [-11.615, 0.053, 15.024], [-8.713, 0.073, 14.94], [-5.805, 0.1, 15.029], [-2.876, 0.074, 14.943], [-0.026, 0.086, 14.959], [-10.122, 1.29, 15.067], [-7.238, 1.396, 15.098], [-4.304, 1.33, 15.087], [-1.437, 1.33, 14.989], [-13.034, 1.357, 15.102], [-10.18, 4.362, 15.125], [-7.301, 4.469, 15.105], [-4.384, 4.409, 15.124], [-1.469, 4.435, 15.041], [-13.116, 4.436, 15.114], [-3.738, 7.097, 17.161], [-2.482, 5.031, 17.405], [-1.4, 8.465, 17.354], [-7.025, 7.886, 17.165], [-5.867, 5.865, 17.543], [-4.692, 9.456, 17.152], [-9.333, 6.732, 17.226], [-7.983, 10.233, 17.197], [-12.657, 7.496, 17.148], [-11.463, 5.485, 17.536], [-10.304, 9.07, 17.162], [-14.838, 6.31, 17.442], [-13.598, 9.864, 17.165], [-3.124, 8.879, 18.937], [-2.021, 6.774, 18.954], [-0.793, 4.563, 18.957], [-6.436, 9.698, 18.936], [-5.293, 7.657, 18.931], [-4.148, 5.456, 18.991], [-8.664, 8.481, 18.905], [-7.628, 6.31, 18.952], [-12.037, 9.301, 18.93], [-10.902, 7.258, 18.934], [-9.704, 5.032, 18.951], [-14.202, 8.08, 18.944], [-13.166, 5.886, 19.001], [-3.637, 7.182, 20.661], [-2.519, 5.024, 20.661], [-1.402, 8.477, 20.661], [-6.988, 8.045, 20.661], [-5.871, 5.887, 20.661], [-4.754, 9.34, 20.661], [-9.223, 6.75, 20.661], [-8.105, 10.204, 20.661], [-12.574, 7.614, 20.661], [-11.457, 5.455, 20.661], [-10.34, 8.908, 20.661], [-14.809, 6.319, 20.661], [-13.692, 9.772, 20.661], [-3.078, 8.909, 22.394], [-1.961, 6.75, 22.394], [-0.844, 4.592, 22.394], [-6.43, 9.772, 22.394], [-5.312, 7.614, 22.394], [-4.195, 5.456, 22.394], [-8.664, 8.477, 22.394], [-7.547, 6.319, 22.394], [-12.016, 9.34, 22.394], [-10.899, 7.182, 22.394], [-9.781, 5.024, 22.394], [-14.25, 8.045, 22.394], [-13.133, 5.887, 22.394]]}, "run_times": ["search of a film's placings with PET-MAD (152 atoms): 132 s on 16 vCPUs (AMD EPYC).", "r²SCAN+rVV10 relaxation of a slab (152 atoms): 577 s on 60 vCPUs (Intel Xeon).", "r²SCAN+rVV10 relaxation of a slab, 4 runs (52 to 100 atoms): 130 to 1,864 s each on 16 vCPUs (Intel Xeon).", "r²SCAN+rVV10 levels of a slab (152 atoms): 117 s on 60 vCPUs (AMD EPYC)."]}